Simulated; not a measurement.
{"reaction": "[TaO(OH)₃(H₂O)₂] + C₆H₁₃NO₄ ⇌ [Ta(C₆H₁₀NO₄)(OH)₂(H₂O)] + 3 H₂O", "what": "Exchange of hydroxide, oxide or water for C₆H₁₃NO₄, to give Ta(V) with 1 × bicinate, at a net charge of 0", "ligand": {"name": "bicinate", "as_a_neutral_molecule": "C₆H₁₃NO₄", "SMILES_without_its_movable_protons,_and_with_its_donors_numbered": "[N:1](CC[O-:4])(CC[O-:5])CC([O-:2])=[O:3]"}, "about": "An equilibrium in water at 25 °C and infinite dilution, of the sort that decides what wet etches, cleans and polishes dissolve and keep in solution. A complex here has one central atom, and is given in its lowest form found, with whatever number of bound waters that has. Ions and ligands are crossed to fill series, so many of these species would really precipitate, polymerise or react further, or form too slowly to be seen, and none of that is considered.", "series": ["Exchange of hydroxide, oxide or water for C₆H₁₃NO₄, to give M(V) with 1 × bicinate, at a net charge of 0", "Exchange of hydroxide, oxide or water for L, with a charge of 0, to give Ta(V) with 1 × L, at a net charge of 0", "Exchange of hydroxide, oxide or water for C₆H₁₃NO₄, to give Ta(V) with n × bicinate, at a net charge of 0", "Exchange of hydroxide, oxide or water for C₆H₁₃NO₄, to give Ta(V) with 1 × bicinate, at a net charge of q"], "method": {"solvent": "There are two models of the water, both inside a continuum. The fuller one gives each solute 12 explicit outer waters, beyond any that are bound to its centre. The other has no outer waters. The continuum has no hydrogen bonds, and hydrates small or highly charged ions too weakly, so without outer waters a reaction that neutralises charge is often too favourable by many powers of ten.", "structures": "The learned potential OrbMol-v2, with a cheap continuum and corrections from DFT, searched the number of bound waters, the donors, the protons' places, the shape and the conformation. The lowest forms were then relaxed in B3LYP-D4 by PySCF, in C-PCM water with SMD's radii, with def2-SVP on H to F, def2-TZVP on heavier atoms (less the main groups' f functions), and diffuse functions on N, chalcogens and halogens. They were ranked by their free energy in ωB97M-V, the main method, less 8 kJ/mol for each bound water, which is our estimate of its gain from outer waters. The lowest was given outer waters, as were any close second and any likely form with one or two more bound waters, which may last only among outer ones. The lowest of those was then taken, by that method and the potential's vibrations, or by DFT's own where those were in doubt. It's used in every method. The model with no outer waters uses the form from which that cluster was begun, which needn't be its own lowest. Except under its clusters, a species is described below as it is with no outer waters.", "outer_waters": "The learned potential searched about 250 arrangements of the outer waters on that form, and B3LYP-D4 relaxed the whole of the likeliest cluster in which the solute keeps its protons and ligands. Its vibrations are from one-sided differences of DFT's forces, less the potential's estimate of their anharmonic error. A solute X has the chemical potential of X(H₂O)₁₂, less that of (H₂O)₁₂ at a twelfth of the liquid's concentration. One minimum so stands for the liquid's many arrangements. Bound waters may come off as it relaxes, which leaves more than 12 outer ones, and those further ones are subtracted at water's own chemical potential. The solute's conformation isn't searched again among the waters, so it may keep an inner hydrogen bond that they would really open. A free ligand, or an ion with only water's ligands, usually has the mean of two or three independent searches. Any CCSD(T) value with outer waters is ωB97M-V's, plus what CCSD(T) changes in the reaction without them, in which each proton is for this counted as H₃O⁺ less H₂O. There is none if a species has another form among the waters.", "free_energies": "All methods share the terms for nuclear motion: a rigid rotor with B3LYP-D4's unscaled harmonic vibrations, from differences of its forces, with Grimme's free-rotor entropy for modes under about 100 cm⁻¹. Small imaginary wavenumbers, which waters' nearly free turns often give, count as real. The terms include the spin's multiplicity and the symmetry number, which for a complex and its clusters is that of its donors on the nearest ideal polyhedron, halved if it's chiral and its ligand isn't. A linear complex has the whole molecule's, if that is larger. Other forms, conformers and orbital degeneracy aren't counted. Solutes are at 1 mol/L, and water is the pure liquid.", "stand_ins": "So it searched again, with a closed-shell element standing in for the centre, for the outer waters of [TaO(OH)₃(H₂O)₂], and for the outer waters of [Ta(C₆H₁₀NO₄)(OH)₂(H₂O)]. DFT relaxed both results with the real element, and the second was taken if it was clearly lower or a new form.", "energies": "Final energies are single points by PySCF, in the def2-TZVPD basis with density fitting, in SMD's continuum of water at 25 °C, with SMD18's radii for Br and I and at least 2 Å for each metal. Elements past Kr have def2's scalar-relativistic core potentials, and there is no other relativity, no spin–orbit coupling and no counterpoise correction. The second continuum is C-PCM, with 1.2 times the van der Waals radii (1.32 Å for H, and at least 2.4 Å for metals) and no surface tensions. The values in a vacuum are on the same structures. There most ions with two or more negative charges don't bind their last electrons, which only the basis holds in.", "water": "With outer waters, a water molecule's chemical potential is the step from (H₂O)₁₂ to (H₂O)₁₃, by the means of about 16 searches of each. Without them, it's that of one molecule in the continuum, at 55.34 mol/L.", "properties": "Charges, spins and Wiberg's bond orders are of ωB97M-V's orbitals in SMD, in intrinsic atomic orbitals that are built on the free atoms' Hartree–Fock orbitals. The frontier levels are that calculation's too, where the lowest empty one is often a diffuse state, and the dipole is about the centre of mass.", "tests": "Of 464 species that were searched again with twice the starts, 13 came out over 14 kJ/mol lower with outer waters, which is 2.5 powers of ten in a constant, and 13 as much higher. The largest fall was 25 kJ/mol. Of 925 searches of outer waters on ions that had several, 1 ended over 25 kJ/mol above their middle one, or the lower of two. Such a stray is left out, but wouldn't be noticed in a complex with a ligand, which nearly always has only one. In 189 reactions with no outer waters, ωB97M-V/def2-QZVPPD was 2.9 kJ/mol from the main method on average (4.2% of their free energies' mean size). In 189 reactions with no outer waters, ωB97M-V by Psi4 was 0.9 kJ/mol from the main method on average (1.3% of their free energies' mean size).", "runs": "The runs below include those on rival forms, whose warnings needn't apply to the forms that are used."}, "results": [{"model": "with 12 outer waters", "equation": "[TaO(OH)₃(H₂O)₂] + C₆H₁₃NO₄ ⇌ [Ta(C₆H₁₀NO₄)(OH)₂(H₂O)] + 3 H₂O", "known_error": "We found too few measured constants of this sort to check it. As a rough guide, this is the check of our binding constants. Against 553 binding constants that were measured, or follow from measured constants, ωB97M-V's values with 12 outer waters were 2.5 powers of ten off on average (50% of their mean size), with a mean error of +1.8.", "scatter": "Independent searches of one solute's outer waters scatter by about 6 kJ/mol, which here is a standard deviation of about 1.4 in the value.", "log₁₀ K of exchange": {"ωB97M-V": 7.2, "PBE0-D3(BJ)": 7.4, "r²SCAN-D4": 6.6}, "agreement": "The 3 methods agree in sign, and span 0.8, or 11% of ωB97M-V's value. They share the structures and the model of the water, whose errors aren't in that spread."}, {"model": "with no outer waters", "equation": "[TaO(OH)₃(H₂O)₂] + C₆H₁₃NO₄ ⇌ [Ta(C₆H₁₀NO₄)(OH)₂(H₂O)] + 3 H₂O", "known_error": "We found too few measured constants of this sort to check it. As a rough guide, this is the check of our binding constants. Against 553 binding constants that were measured, or follow from measured constants, ωB97M-V's values with no outer waters were 9.3 powers of ten off on average (185% of their mean size), with a mean error of +9.3.", "log₁₀ K of exchange": {"ωB97M-V": 11.4, "PBE0-D3(BJ)": 10.7, "r²SCAN-D4": 10.1, "LC-ωPBE-D3(BJ)": 12.5}, "agreement": "The 4 methods agree in sign, and span 2.4, or 21% of ωB97M-V's value. They share the structures and the model of the water, whose errors aren't in that spread.", "in_another_continuum": {"ωB97M-V in C-PCM": 16.1}}], "free_energy's_parts_kJ_per_mol": {"ωB97M-V energy in a vacuum": -224.2, "ωB97M-V SMD solvation": 191.2, "B3LYP-D4 nuclear motion, with spin and symmetry": -32.1, "total with no outer waters": -65.1, "ωB97M-V change to the model with outer waters": 24.1, "total with 12 outer waters": -40.9}, "species": [{"species": "[TaO(OH)₃(H₂O)₂]", "spin": "singlet", "coordination_number": 6, "shape": "distorted octahedral", "opposite_each_other": ["H₂O and O", "H₂O and OH", "OH and OH"], "bonds_to_the_centre": [{"donor": "O", "B3LYP-D4_lengths_Å": [1.771], "ωB97M-V_bond_orders": [1.7]}, {"donor": "OH", "B3LYP-D4_lengths_Å": [1.96, 1.98, 1.981], "ωB97M-V_bond_orders": [0.83, 0.78, 0.77]}, {"donor": "H₂O", "B3LYP-D4_lengths_Å": [2.268, 2.445], "ωB97M-V_bond_orders": [0.3, 0.19]}], "ωB97M-V_charges_e": {"Ta": 1.89, "OH, on average": -0.46, "H₂O, on average": 0.16, "O": -0.81}, "most_positive_proton": {"on": "O", "ωB97M-V_charge_e": 0.441, "B3LYP-D4_bond_length_Å": 0.971}, "ωB97M-V_levels_eV": {"highest filled": -10.552, "lowest empty": 0.612}, "ωB97M-V_dipole_D": 18.75, "ωB97M-V_SMD_solvation_energy_kJ_per_mol": -246.6, "B3LYP-D4_zero_point_energy_kJ_per_mol": 237.2, "symmetry_number": 1, "searched": {"relaxations by the learned potential": 264, "constitutions ranked by DFT": 14, "forms that DFT began to relax": 7}, "other_forms": [{"form": "[Ta(OH)₅(H₂O)]", "spin": "singlet", "shape": "octahedral", "donors": {"OH": 5, "H₂O": 1}, "free_energy_above_it_with_no_outer_waters_kJ_per_mol": {"ωB97M-V": -6.3, "PBE0-D3(BJ)": -4.6, "r²SCAN-D4": -7.1, "LC-ωPBE-D3(BJ)": -8.1}}, {"form": "[Ta(OH)₅]", "spin": "singlet", "shape": "trigonal bipyramidal", "donors": {"OH": 5}, "free_energy_above_it_with_no_outer_waters_kJ_per_mol": {"ωB97M-V": 4.1, "PBE0-D3(BJ)": -0.4, "r²SCAN-D4": 3.8, "LC-ωPBE-D3(BJ)": -0.5}}], "forms_compared_with_outer_waters": {"about": "Each is from its own search, and as DFT left it. Their free energies are by ωB97M-V and the learned potential's vibrations, and are unsure by about 10 kJ/mol. ", "forms": [{"form": "[TaO(OH)₃(H₂O)₂]", "spin": "singlet", "shape": "octahedral", "donors": {"OH": 3, "H₂O": 2, "O": 1}, "free_energy_kJ_per_mol": 0}, {"form": "[Ta(OH)₅(H₂O)]", "spin": "singlet", "shape": "octahedral", "donors": {"OH": 5, "H₂O": 1}, "free_energy_kJ_per_mol": 1}]}, "its_clusters_with_outer_waters": [{"hydrogen_bonds_given_to_the_outer_waters": 6, "hydrogen_bonds_taken_from_them": 4, "ωB97M-V_charge_on_them_e": 0.1, "B3LYP-D4_bonds_to_the_centre_Å": {"O": [1.796], "OH": [1.96, 1.962, 2.007], "H₂O": [2.196, 2.381]}, "ωB97M-V_chemical_potential_less_that_with_no_outer_waters_kJ_per_mol": -24.8}, {"hydrogen_bonds_given_to_the_outer_waters": 7, "hydrogen_bonds_taken_from_them": 6, "ωB97M-V_charge_on_them_e": 0.1, "B3LYP-D4_bonds_to_the_centre_Å": {"O": [1.787], "OH": [1.928, 1.988, 2.009], "H₂O": [2.242, 2.423]}, "ωB97M-V_chemical_potential_less_that_with_no_outer_waters_kJ_per_mol": -14.5}]}, {"species": "C₆H₁₃NO₄", "spin": "singlet", "the_ligands'_movable_protons_are_on": {"amine N": 1, "alcohol O": 2}, "most_positive_proton": {"on": "O", "ωB97M-V_charge_e": 0.415, "B3LYP-D4_bond_length_Å": 0.969}, "ωB97M-V_most_negative_donor's_charge_e": -0.73, "ωB97M-V_levels_eV": {"highest filled": -10.062, "lowest empty": 0.979}, "ωB97M-V_dipole_D": 15.43, "ωB97M-V_SMD_solvation_energy_kJ_per_mol": -162.3, "B3LYP-D4_zero_point_energy_kJ_per_mol": 537.3, "symmetry_number": 1, "searched": {"relaxations by the learned potential": 440, "constitutions ranked by DFT": 6, "forms that DFT began to relax": 9}, "its_clusters_with_outer_waters": [{"hydrogen_bonds_given_to_the_outer_waters": 2, "hydrogen_bonds_taken_from_them": 5, "ωB97M-V_charge_on_them_e": -0.2, "ωB97M-V_chemical_potential_less_that_with_no_outer_waters_kJ_per_mol": 8.4}, {"hydrogen_bonds_given_to_the_outer_waters": 1, "hydrogen_bonds_taken_from_them": 7, "ωB97M-V_charge_on_them_e": -0.24, "ωB97M-V_chemical_potential_less_that_with_no_outer_waters_kJ_per_mol": -4.8}, {"hydrogen_bonds_given_to_the_outer_waters": 1, "hydrogen_bonds_taken_from_them": 5, "ωB97M-V_charge_on_them_e": -0.23, "ωB97M-V_chemical_potential_less_that_with_no_outer_waters_kJ_per_mol": -0.1}]}, {"species": "[Ta(C₆H₁₀NO₄)(OH)₂(H₂O)]", "spin": "singlet", "coordination_number": 7, "shape": "distorted pentagonal bipyramidal", "opposite_each_other": ["H₂O and alcohol O of C₆H₁₀NO₄", "OH and alcohol O of C₆H₁₀NO₄", "OH and amine N of C₆H₁₀NO₄"], "bonds_to_the_centre": [{"donor": "alcohol O of C₆H₁₀NO₄", "B3LYP-D4_lengths_Å": [1.957, 1.961], "ωB97M-V_bond_orders": [0.85, 0.82]}, {"donor": "carboxyl O of C₆H₁₀NO₄", "B3LYP-D4_lengths_Å": [2.172], "ωB97M-V_bond_orders": [0.44]}, {"donor": "amine N of C₆H₁₀NO₄", "B3LYP-D4_lengths_Å": [2.414], "ωB97M-V_bond_orders": [0.35]}, {"donor": "OH", "B3LYP-D4_lengths_Å": [1.965, 1.982], "ωB97M-V_bond_orders": [0.83, 0.82]}, {"donor": "H₂O", "B3LYP-D4_lengths_Å": [2.29], "ωB97M-V_bond_orders": [0.31]}], "ωB97M-V_charges_e": {"Ta": 1.92, "C₆H₁₀NO₄": -1.25, "OH, on average": -0.43, "H₂O": 0.19}, "most_positive_proton": {"on": "O", "ωB97M-V_charge_e": 0.439, "B3LYP-D4_bond_length_Å": 0.971}, "ωB97M-V_levels_eV": {"highest filled": -10.057, "lowest empty": 0.761}, "ωB97M-V_dipole_D": 6.14, "ωB97M-V_SMD_solvation_energy_kJ_per_mol": -125.3, "B3LYP-D4_zero_point_energy_kJ_per_mol": 584.8, "symmetry_number": 0.5, "searched": {"relaxations by the learned potential": 264, "constitutions ranked by DFT": 32, "forms that DFT began to relax": 9}, "other_forms": [{"form": "[Ta(C₆H₁₀NO₄)(OH)₂]", "spin": "singlet", "shape": "octahedral", "donors": {"amine N of C₆H₁₀NO₄": 1, "alcohol O of C₆H₁₀NO₄": 2, "carboxyl O of C₆H₁₀NO₄": 1, "OH": 2}, "free_energy_above_it_with_no_outer_waters_kJ_per_mol": {"ωB97M-V": -14.1, "PBE0-D3(BJ)": -22.0, "r²SCAN-D4": -13.9, "LC-ωPBE-D3(BJ)": -20.0}}], "B3LYP-D4_harmonic_wavenumbers_cm⁻¹": "77 88 104 111 159 176 188 197 212 232 238 253 271 285 294 304 312 332 340 362 378 409 442 462 477 504 528 533 562 597 603 634 654 662 716 729 812 887 915 938 972 993 1032 1060 1074 1094 1110 1142 1177 1233 1258 1262 1274 1321 1328 1365 1375 1384 1399 1406 1430 1458 1464 1478 1482 1528 1672 3028 3032 3057 3070 3072 3081 3086 3128 3134 3148 3732 3804 3820 3823", "B3LYP-D4_atoms_Å": "Ta 0.000 0.000 0.000; N -1.646 -1.659 -0.607; C -2.731 -0.909 -1.314; C -2.860 0.492 -0.728; O -1.558 1.026 -0.602; C -0.960 -2.610 -1.517; C -0.077 -1.805 -2.459; O 0.525 -0.755 -1.728; C -2.155 -2.324 0.608; C -2.151 -1.369 1.788; O -1.333 -0.375 1.673; O -2.849 -1.573 2.784; H -2.448 -0.822 -2.369; H -3.677 -1.469 -1.256; H -3.362 0.480 0.254; H -3.465 1.122 -1.400; H -0.339 -3.267 -0.894; H -1.687 -3.230 -2.066; H -0.657 -1.375 -3.294; H 0.699 -2.455 -2.896; H -3.157 -2.750 0.453; H -1.476 -3.147 0.878; O 1.362 1.346 -0.511; O 0.379 1.424 1.754; O 1.030 -1.392 0.929; H 1.710 1.225 -1.407; H 0.684 2.317 1.523; H -0.366 1.510 2.372; H 0.784 -1.749 1.794", "forms_compared_with_outer_waters": {"about": "Each is from its own search, and as DFT left it. Their free energies are by ωB97M-V and the learned potential's vibrations, and are unsure by about 10 kJ/mol. ", "forms": [{"form": "[Ta(C₆H₁₀NO₄)(OH)₂(H₂O)]", "spin": "singlet", "shape": "capped trigonal prismatic", "donors": {"amine N of C₆H₁₀NO₄": 1, "alcohol O of C₆H₁₀NO₄": 2, "carboxyl O of C₆H₁₀NO₄": 1, "OH": 2, "H₂O": 1}, "free_energy_kJ_per_mol": 0}, {"form": "[Ta(C₆H₁₀NO₄)(OH)₂]", "spin": "singlet", "shape": "octahedral", "donors": {"amine N of C₆H₁₀NO₄": 1, "alcohol O of C₆H₁₀NO₄": 2, "carboxyl O of C₆H₁₀NO₄": 1, "OH": 2}, "free_energy_kJ_per_mol": 17}]}, "its_clusters_with_outer_waters": [{"hydrogen_bonds_given_to_the_outer_waters": 4, "hydrogen_bonds_taken_from_them": 7, "ωB97M-V_charge_on_them_e": -0.14, "B3LYP-D4_bonds_to_the_centre_Å": {"alcohol O of C₆H₁₀NO₄": [1.971, 2.005], "carboxyl O of C₆H₁₀NO₄": [2.142], "amine N of C₆H₁₀NO₄": [2.4], "OH": [1.961, 2.0], "H₂O": [2.201]}, "ωB97M-V_chemical_potential_less_that_with_no_outer_waters_kJ_per_mol": -21.5}], "the_first_cluster's_B3LYP-D4_atoms_Å": "Ta 0.000 0.000 0.000; N -1.154 -2.016 -0.601; C -2.376 -1.598 -1.355; C -2.896 -0.280 -0.801; O -1.788 0.596 -0.682; C -0.223 -2.792 -1.462; C 0.458 -1.821 -2.413; O 0.759 -0.629 -1.707; C -1.511 -2.756 0.626; C -1.807 -1.784 1.749; O -1.269 -0.623 1.610; O -2.484 -2.112 2.731; H -2.092 -1.448 -2.402; H -3.136 -2.392 -1.312; H -3.389 -0.403 0.177; H -3.638 0.148 -1.493; H 0.521 -3.256 -0.804; H -0.759 -3.587 -2.005; H -0.186 -1.570 -3.273; H 1.384 -2.267 -2.810; H -2.357 -3.439 0.461; H -0.648 -3.353 0.952; O 0.729 1.731 -0.686; O 0.392 1.302 1.731; O 1.296 -1.173 0.887; H 0.773 1.855 -1.656; H 0.330 2.285 1.629; H 0.174 1.042 2.670; H 1.188 -1.458 1.831; O 0.308 3.877 0.910; H 0.463 3.301 0.124; H 1.212 4.188 1.153; O 3.008 4.370 1.372; H 3.256 3.550 0.876; H 3.272 4.200 2.289; O 3.408 2.111 -0.160; H 2.436 1.996 -0.295; H 3.662 1.318 0.370; O -2.700 0.084 4.435; H -2.688 -0.720 3.865; H -3.118 0.781 3.873; O 1.027 -1.863 3.503; H 1.881 -2.005 3.936; H 0.680 -1.019 3.877; O 3.891 -0.279 1.131; H 2.969 -0.621 1.027; H 4.025 -0.217 2.088; O 1.182 2.254 -3.474; H 1.979 1.688 -3.330; H 1.512 3.164 -3.533; O -2.491 2.940 0.666; H -1.648 3.377 0.881; H -2.230 2.136 0.161; O 3.120 0.492 -2.612; H 3.439 1.039 -1.867; H 2.331 0.032 -2.240; O -0.084 0.551 4.230; H -1.066 0.426 4.384; H 0.242 1.111 4.950; O -3.867 2.010 2.839; H -4.169 2.790 3.327; H -3.338 2.367 2.081; O -1.588 1.686 -3.275; H -1.620 1.338 -2.359; H -0.640 1.880 -3.417"}], "run_times": ["a search by a learned potential (OrbMol-v2, with a cheap continuum), with single points by B3LYP-D4 in C-PCM water in PySCF, 2 runs (3 to 14 atoms): 18 to 81 s each on 8 vCPUs (AMD EPYC, Intel Xeon).", "relaxation of the likeliest forms by B3LYP-D4 in C-PCM water, in PySCF, 3 runs (14 to 24 atoms): 340 to 566 s each on 8 vCPUs (AMD EPYC, Intel Xeon).", "a search by a learned potential (OrbMol-v2, with a cheap continuum), with single points and forces by B3LYP-D4 in C-PCM water in PySCF (20 atoms): 181 s on 8 vCPUs (AMD EPYC).", "relaxation of the likeliest forms by B3LYP-D4 in C-PCM water, in PySCF, 2 runs (3 to 11 atoms): 17 to 43 s each on 4 vCPUs (AMD EPYC, Intel Xeon).", "vibrations by B3LYP-D4 in C-PCM water, in PySCF, 2 runs (3 to 11 atoms): 5 to 230 s each on 4 vCPUs (AMD EPYC, Intel Xeon).", "def2-TZVPD single points in PySCF, in four functionals in SMD water, and in ωB97M-V also in C-PCM and a vacuum, 10 runs (3 to 24 atoms): 11 to 787 s each on 4 vCPUs (AMD EPYC).", "vibrations by B3LYP-D4 in C-PCM water, in PySCF, 5 runs (14 to 29 atoms): 143 to 1,742 s each on 16 vCPUs (AMD EPYC, Intel Xeon).", "a search for forms with more bound waters by a learned potential (OrbMol-v2, with a cheap continuum), with single points by B3LYP-D4 in C-PCM water in PySCF (17 atoms): 41 s on 8 vCPUs (AMD EPYC).", "a search of outer waters by a learned potential (OrbMol-v2, with a cheap continuum), 9 runs (50 to 65 atoms): 566 to 1,464 s each on 32 vCPUs (AMD EPYC, Intel Xeon).", "relaxation with outer waters by B3LYP-D4 in C-PCM water, in PySCF, 11 runs (50 to 60 atoms): 409 to 1,086 s each on 16 vCPUs (AMD EPYC, Intel Xeon).", "a search of outer waters by a learned potential (OrbMol-v2, with a cheap continuum), with a closed-shell stand-in for the centre, 6 runs (50 to 65 atoms): 758 to 2,371 s each on 32 vCPUs (AMD EPYC, Intel Xeon).", "def2-TZVPD single points in PySCF, in three functionals in SMD water, 4 runs (50 atoms): 920 to 1,145 s each on 16 vCPUs (AMD EPYC).", "vibrations with outer waters by B3LYP-D4 in C-PCM water, in PySCF, 17 runs (50 to 65 atoms): 1,331 to 7,821 s each on 32 vCPUs (AMD EPYC, Intel Xeon).", "a search by a learned potential (OrbMol-v2, with a cheap continuum), with single points by B3LYP-D4 in C-PCM water in PySCF (24 atoms): 270 s on 16 vCPUs (AMD EPYC).", "a search by a learned potential (OrbMol-v2, with a cheap continuum), with single points and forces by B3LYP-D4 in C-PCM water in PySCF, 2 runs (24 to 35 atoms): 193 to 998 s each on 16 vCPUs (AMD EPYC, Intel Xeon).", "def2-TZVPD single points in PySCF, in three functionals in SMD water, 5 runs (60 to 65 atoms): 798 to 1,750 s each on 32 vCPUs (AMD EPYC, Intel Xeon).", "relaxation of the likeliest forms by B3LYP-D4 in C-PCM water, in PySCF (29 atoms): 980 s on 16 vCPUs (AMD EPYC).", "def2-TZVPD single points in PySCF, in four functionals in SMD water, and in ωB97M-V also in C-PCM and a vacuum, 4 runs (26 to 29 atoms): 720 to 973 s each on 8 vCPUs (AMD EPYC).", "relaxation with outer waters by B3LYP-D4 in C-PCM water, in PySCF, 4 runs (62 to 65 atoms): 932 to 1,195 s each on 32 vCPUs (AMD EPYC, Intel Xeon)."]}